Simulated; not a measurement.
{"formula": "Ba2ZnAs2", "space_group": "Cmc2_1", "property": "band gap", "method": {"name": "HSE06, without phonons or spin–orbit coupling, but for the values that name the coupling", "program": "dft", "known_error": "In our tests on 27 semiconductors to which it gave under 1 eV, HSE06 missed the measured gap by 0.2 eV on average."}, "notes": ["HSE06's band edges were sought on its k-mesh, at points where the ground state's bands lie at or near their edges, and where its own levels pointed to a narrower gap. So a place that symmetry doesn't fix is usually taken from those bands, and is only rough.", "Coordinates of k are in the reciprocal axes of the conventional cell."], "caution": "The crystal's structure or ground state is in some doubt; see the notes after the results.", "values": {"band_gap_eV": 0.7, "gap_type": "indirect", "valence_top_at": "Γ", "conduction_bottom_at": "near k = (0.46, 1, 0)", "least_direct_gap_eV": 0.85, "least_direct_gap_at": "Γ", "band_gap_with_spin_orbit_eV": 0.67}, "structure": {"cell": {"a": 4.396, "b": 18.199, "c": 7.888}, "sites": [["Ba", "4a", 0, 0.0289, 0], ["Ba", "4a", 0, 0.2093, 0.3158], ["Zn", "4a", 0, 0.3836, 0.0979], ["As", "4a", 0, 0.1608, 0.7201], ["As", "4a", 0, 0.4258, 0.799]], "relaxed_in": "r²SCAN+rVV10", "starting_structure": "a calculated one from the Open Quantum Materials Database"}, "ground_state": {"method": "r²SCAN+rVV10", "program": "dft", "energy_above_hull_meV_per_atom": 38, "band_gap_eV": 0.38, "magnetic_order": "none"}, "notes_on_the_results": {"notes": ["The gap with spin–orbit coupling is HSE06's, less the 0.03 eV that the coupling takes from the gap in r²SCAN on this structure.", "The remaining notes are on the crystal's structure and ground state.", "The crystal's relaxation moved far from the starting structure.", "The crystal lies 38 meV per atom above another structure of this formula, a measured one (COD 4315625) in space group Ibam."]}, "run_times": {"this_property": ["HSE06 single point with band energies (10 atoms, 48 k-points, bands at 2 k-points): 30 s on 16 vCPUs (AMD EPYC).", "r²SCAN single point, 2 runs (10 atoms): 11 s (36 k-points) and 23 s (120 k-points) on 4 vCPUs (AMD EPYC).", "r²SCAN single point with band energies (10 atoms, 80 k-points, bands at 102 k-points): 16 s on 16 vCPUs (AMD EPYC).", "r²SCAN single point with band energies (10 atoms, 80 k-points, bands at 12 k-points): 19 s on 4 vCPUs (AMD EPYC).", "r²SCAN+SOC single point with band energies (10 atoms, 48 k-points, with a search for the band edges over many further k-points): 46 s on 16 vCPUs (AMD EPYC).", "Together these used 28 vCPU-minutes.", "Of these, the runs added for a study of the band edges with spin–orbit coupling (methods run: r²SCAN, r²SCAN+SOC) used 20 vCPU-minutes.", "A calculation may also rest on runs that weren't added for it."]}}